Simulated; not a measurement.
{"formula": "La3Ni4Zn4", "space_group": "Immm", "property": "optical response and colour of a metal", "method": {"name": "r²SCAN", "program": "dft", "known_error": "In our tests on 21 metals, its reflectance near 633 nm missed the measured one by 4 percentage points in the median, but by 19 to 28 in copper, TiN and AuAl₂, and in an earlier test by 38 in VN."}, "notes": ["The spectrum is that of independent particles, without local fields or spin–orbit coupling. The free electrons' damping isn't calculated, but taken as 0.1 eV. The transitions between bands are smeared by 0.1 eV, and their lifetimes, which would smooth peaks and dips, are left out.", "A reflectance is a flat surface's at normal incidence, and the colour is that of its mirror reflection in daylight. They and ε are means over polarisations. The film is free-standing and has that mean ε, and the sunlight is AM1.5G. The sphere is far smaller than the wavelength, and a value for a range is a mean over photon energy.", "r²SCAN misplaces the f levels of La, so the transitions from or to them are unreliable.", "The lowest plasmon is taken as the first energy at which ε₁ rises through zero with an ε₂ under 2, or under 5 if that zero is sharp. The strongest peak of energy loss can lie far higher. Over 8 eV ε₁ often grazes zero, so the plasmon can be many eV wide, and another zero could have counted. Its energy hasn't been tested against measurement."], "structure": {"cell": {"a": 4.025, "b": 7.252, "c": 13.829}, "sites": [["La", "2a", 0, 0, 0], ["La", "4j", 0.5, 0, 0.3731], ["Ni", "4h", 0, 0.1861, 0.5], ["Ni", "4i", 0, 0, 0.2194], ["Zn", "8l", 0, 0.3141, 0.3274]], "relaxed_in": "r²SCAN", "starting_structure": "a calculated one from the Alexandria database"}, "values": {"unscreened_plasma_energy_of_free_electrons_eV": 3.62, "least_unscreened_plasma_energy_over_polarisations_eV": 2.61, "polarisation_of_plasmon_and_onset": "along a", "lowest_plasmon_eV": 12.5, "interband_onset_eV": null, "reflectance_percent": {"450 nm": 59, "550 nm": 61, "633 nm": 62, "650 nm": 62}, "permittivity_at_633_nm": {"ε1": -7.1, "ε2": 22}, "interband_ε2": {"0.5 eV": 93, "0.75 eV": 62, "1 eV": 39, "1.25 eV": 33, "1.5 eV": 30, "2 eV": 21, "3 eV": 12, "5 eV": 5.3}, "plasmonic_quality_−ε1/ε2_at_633_nm": 0.32, "colour_CIELAB": {"L*": 82, "a*": 0, "b*": 2, "C*": 2}, "sunlight_absorbed_by_an_opaque_piece_percent": 35, "daylight_through_a_10_nm_film_percent": 22, "width_of_hyperbolic_range_eV": 0.0, "absorption_of_a_small_sphere_in_water_um2_per_um3": {"400 to 700 nm": 16, "700 to 1350 nm": 4.5}, "mean_interband_ε2_from_800_to_2500_nm": 48}, "ground_state": {"method": "r²SCAN", "program": "dft", "energy_above_hull_meV_per_atom": 50, "magnetic_order": "none"}, "notes_on_the_results": {"notes": ["The free electrons' plasma energy is 3.62 eV (4.4 along a, 3.7 along b and 2.6 along c). The plasmon is given for light polarised along a, where the crystal conducts best. With the transitions between bands, the lowest plasmon lies at 12.50 eV, where that polarisation's ε₁ rises through zero and ε₂, with the free electrons' part, is 0.75.", "For light polarised along a, the ε₂ of the transitions between bands is already over 1 at 0.3 eV, the lowest energy that is looked at, so no onset is given. A clear window, in which it stays under 1 just above the plasmon, is looked for only where the plasmon lies under 5 eV.", "At 633 nm, depending on the polarisation, it reflects 67% along a, 61% along b and 58% along c, a contrast of 9 points.", "The absorption of a small sphere of it in water has no strong, clear peak between 0.5 and 5 eV, but rises to 100 μm² per μm³ by 5 eV. The sphere's plasmon needs ε₁ near −3.5 and a small ε₂.", "From 7.28 eV to 7.35 eV, ε₁ is negative for one polarisation and positive for another. But to count as hyperbolic it has to be larger in size than ε₂ in both, and no such range is 0.05 eV wide. Within that stretch it comes nearest at 7.32 eV, where ε is −0.66 + 4.0i along a, 0.02 + 3.8i along b and −1.2 + 3.7i along c."]}, "run_times": {"this_property": ["r²SCAN single point with independent-particle optics (11 atoms, 288 k-points, 144-point k-mesh for the optics, 196 bands, k·p interpolation between the k-points): 2.6 min on 4 vCPUs (AMD EPYC)."]}}